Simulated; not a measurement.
{"formula": "Ti3C2S", "space_group": "P6_3/mmc", "property": "plasma frequency and Fermi velocity", "method": {"name": "r²SCAN", "program": "The DFT code and BoltzTraP2 26.3.1", "known_error": "In our tests on 28 metals, its plasma frequencies missed the measured ones by 13% in the median and were mostly too high, most of all in the magnets Fe and FeSn, at 1.7 and 2.6 times the measured."}, "notes": ["BoltzTraP2 interpolated the bands from 805 irreducible k-points. The sums over the Fermi surface are at 300 K, without spin–orbit coupling. The plasma frequency is Drude's, unscreened. All electrons are taken to have one mean free path λ, which isn't calculated. Correlations that make electrons heavier are left out."], "structure": {"cell": {"a": 3.165, "c": 16.159}, "sites": [["Ti", "2a", 0, 0, 0], ["Ti", "4f", "1/3", "2/3", 0.1433], ["C", "4f", "1/3", "2/3", 0.5781], ["S", "2b", 0, 0, 0.25]], "relaxed_in": "r²SCAN", "starting_structure": "a calculated one from the Open Quantum Materials Database"}, "values": {"plasma_frequency_eV": 2.53, "rms_fermi_velocity_1e5_m_per_s": 3.68, "resistivity_times_mean_free_path_1e-16_ohm_m2": 31.5, "lowest_plasma_frequency_eV": 2.35, "highest_plasma_frequency_eV": 2.62, "resistivity_times_mean_free_path_along_best_axis_1e-16_ohm_m2": 28.7, "resistivity_times_mean_free_path_along_worst_axis_1e-16_ohm_m2": 39.2}, "ground_state": {"method": "r²SCAN", "program": "dft", "energy_above_hull_meV_per_atom": 0, "magnetic_order": "none"}, "notes_on_the_results": {"notes": ["The plasma frequency is 2.62 eV in the ab plane and 2.35 along c, with a root mean square of 2.53. On their own k-mesh, these sums have 0.21 states per eV and atom at the Fermi level.", "The resistivity times λ is 28.7 × 10⁻¹⁶ Ω m² in the ab plane and 39.2 along c, with a harmonic mean of 31.5."]}, "run_times": {"this_property": ["r²SCAN single point with band energies (12 atoms, 441 k-points, bands at 54 k-points): 13 s on 4 vCPUs (AMD EPYC).", "r²SCAN single point with band energies, 6 runs (12 atoms, 441 k-points): from 10 s (bands at 144 k-points) to 21 s (bands at 320 k-points) on 16 vCPUs (AMD EPYC), summing to 97 s.", "BoltzTraP2, band interpolation and Boltzmann transport, 4 runs (12 atoms, 5 bands): from 3 s (54 irreducible k-points) to 8 s (805 irreducible k-points) on 4 vCPUs (Intel Xeon), summing to 18 s.", "Together these used 28 vCPU-minutes."]}}